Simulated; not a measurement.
{"formula": "KNbB2O6", "space_group": "Pmn2_1", "property": "band gap", "method": {"name": "HSE06, without phonons or spin–orbit coupling, but for the values that name the coupling", "program": "dft"}, "notes": ["Coordinates of k are in the reciprocal axes of the conventional cell."], "caution": "The crystal's structure or ground state is in some doubt; see the notes after the results.", "structure": {"cell": {"a": 7.423, "b": 3.975, "c": 9.182}, "sites": [["K", "2a", 0, 0.0192, 0], ["Nb", "2a", 0, 0.2876, 0.3931], ["B", "4b", 0.1659, 0.5168, 0.6822], ["O", "2a", 0, 0.5461, 0.7538], ["O", "2a", 0, 0.8369, 0.3935], ["O", "4b", 0.1828, 0.3559, 0.5531], ["O", "4b", 0.1913, 0.3342, 0.2474]], "relaxed_in": "r²SCAN", "starting_structure": "a calculated one from the Materials Project"}, "values": {"band_gap_eV": 4.92, "gap_type": "indirect", "valence_top_at": "zone-boundary point k = (0, 0.5, 0)", "conduction_bottom_at": "Γ", "least_direct_gap_eV": 5.15, "least_direct_gap_at": "Γ", "band_gap_with_spin_orbit_eV": 4.91}, "ground_state": {"method": "r²SCAN", "program": "dft", "energy_above_hull_meV_per_atom": 10, "band_gap_eV": 3.9, "magnetic_order": "none"}, "notes_on_the_results": {"notes": ["The gap with spin–orbit coupling is HSE06's, less the 0.01 eV that the coupling takes from the gap in r²SCAN on this structure.", "The remaining notes are on the crystal's structure and ground state.", "The crystal's relaxation moved far from the starting structure."], "on_the_method": {"known_error": "In our tests on 35 oxides of early transition metals to which it gave over 4 eV, HSE06's gap was always wider than the measured one, mostly an edge of absorption, by 1.0 eV on average."}}, "run_times": {"this_property": ["HSE06 single point with band energies (20 atoms, 30 k-points, bands at 7 k-points): 29 s on 16 vCPUs (AMD EPYC).", "r²SCAN+SOC single point with band energies (20 atoms, 40 k-points, with a search for the band edges over many further k-points): 71 s on 16 vCPUs (Intel Xeon).", "Together these used 27 vCPU-minutes.", "Of these, the runs added for a study of the band edges with spin–orbit coupling (methods run: r²SCAN+SOC) used 19 vCPU-minutes.", "A calculation may also rest on runs that weren't added for it."]}}